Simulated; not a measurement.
{"formula": "YMgZr", "space_group": "Pmmn", "property": "Bader charges", "method": {"name": "r²SCAN, with Bader's analysis of the density", "program": "our DFT code", "known_error": "In our tests on over 100 crystals, our DFT code's and VASP's mean charges of an element differed by 0.01 e in the median, and by about 0.3 e at most, in perchlorates, where our DFT code's match a calculation with all the electrons."}, "notes": ["A Bader charge is not an oxidation state: in a salt it's usually smaller, and in an alloy it also counts how the atoms share the space.", "Our own script averages the atoms' charges, and gives any maximum of the density on a bond between two like atoms of a non-metal or metalloid to those atoms.", "Electrons between the atoms, as in an electride, count as an atom's unless the density has a maximum there."], "structure": {"origin_choice": 2, "cell": {"a": 3.492, "b": 4.338, "c": 10.466}, "sites": [["Y", "2a", 0.25, 0.25, 0.2457], ["Mg", "2a", 0.25, 0.25, 0.5752], ["Zr", "2a", 0.25, 0.25, 0.9347]], "relaxed_in": "r²SCAN", "starting_structure": "a calculated one from the Alexandria database"}, "values": {"mean_charges_e": {"Y": 0.97, "Mg": -0.43, "Zr": -0.54}, "mean_basin_volumes_Å3": {"Y": 22.3, "Mg": 27.6, "Zr": 29.4}}, "ground_state": {"method": "r²SCAN", "program": "our DFT code", "energy_above_hull_meV_per_atom": 101, "magnetic_order": "none"}, "run_times": {"this_property": ["Our DFT code, r²SCAN single point with Bader charges (6 atoms, 560 k-points): 28 s on 4 vCPUs (AMD EPYC)."]}}